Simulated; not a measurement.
{"formula": "Ag6Sn5", "space_group": "C2/c", "property": "Mössbauer parameters", "of": {"nucleus": "119Sn"}, "method": {"name": "r²SCAN", "program": "dft", "known_error": "In our tests its isomer shifts missed 27 measured ones by 0.12 mm/s on average, and its splittings were typically a quarter off, and too large for tin(II)."}, "notes": ["The parameters are for atoms at rest. Velocities are for the γ ray of 23.87 keV. The splitting has the sign of eQVzz, for the excited level's tabulated quadrupole moment Q of −132 mb (Stone, IAEA, INDC(NDS)-0833, 2021). A site's number counts its element's sites in the structure's order.", "The isomer shift is against CaSnO₃ or SnO₂, from the density at the nucleus by a straight line that is fitted to the measured shifts of 27 sites. How well it ranks similar crystals hasn't been tested.", "Spin–orbit coupling is left out, which can move the gradients at and beside Sn. In our tests it moved some heavy elements' by next to nothing, and Bi's in Bi₂Se₃ by over half.", "The remaining notes are on the crystal's structure and ground state.", "r²SCAN puts grey tin, the reference for Sn, about 0.1 eV per atom too far below white tin, the metal (against the real difference in Mehl et al., arXiv:2010.07168). So a metal's formation energy can be about 0.1 eV too high for each Sn atom, as our fit to measured intermetallics also finds, with a wide scatter. That changes its energy above the hull only where elemental Sn is a competing phase."], "values": {"sites": {"Sn1": {"isomer_shift_mm_per_s": 2.47, "quadrupole_splitting_mm_per_s": 0.89, "Vzz_1e21_V_per_m2": -10.7, "asymmetry": 0.19, "Vzz_axis": "along b (towards a neighbouring Ag)"}, "Sn2": {"isomer_shift_mm_per_s": 2.47, "quadrupole_splitting_mm_per_s": 0.82, "Vzz_1e21_V_per_m2": -9.93, "asymmetry": 0.1, "Vzz_axis": "towards a neighbouring Ag"}, "Sn3": {"isomer_shift_mm_per_s": 2.46, "quadrupole_splitting_mm_per_s": -0.25, "Vzz_1e21_V_per_m2": 2.82, "asymmetry": 0.65, "Vzz_axis": "towards a neighbouring Ag"}}, "mean_isomer_shift_mm_per_s": 2.46}, "structure": {"cell": {"a": 12.071, "b": 7.886, "c": 10.517, "beta": 100.14}, "sites": [["Ag", "4a", 0, 0, 0], ["Ag", "4e", 0, 0.1582, 0.25], ["Ag", "8f", 0.1008, 0.4748, 0.2016], ["Ag", "8f", 0.1949, 0.0122, 0.8906], ["Sn", "4e", 0, 0.7952, 0.25], ["Sn", "8f", 0.1159, 0.33, 0.4733], ["Sn", "8f", 0.2163, 0.157, 0.1434]], "relaxed_in": "r²SCAN", "starting_structure": "a guess, made by putting other elements into another crystal's structure, and relaxing or resizing it with learned potentials"}, "ground_state": {"method": "r²SCAN", "program": "dft", "energy_above_hull_meV_per_atom": 94, "magnetic_order": "none"}, "notes_on_the_results": {"notes": ["At Sn3, a coarser mesh of k-points changes the quadrupole splitting by 0.03 mm/s.", "By Löwdin's projections, Sn1's valence shell holds 1.71 s and 2.78 p electrons, of which the p orbital along the axis of Vzz holds 1.05 electrons, and the two across it 0.86 each on average; Sn2's valence shell holds 1.71 s and 2.79 p electrons, of which the p orbital along the axis of Vzz holds 1.05 electrons, and the two across it 0.87 each on average; Sn3's valence shell holds 1.72 s and 2.78 p electrons, of which the p orbital along the axis of Vzz holds 0.91 electrons, and the two across it 0.94 each on average. These counts move charge from anions to cations, so they compare only between sites with like neighbours, and to about 0.03 electron. In our tests an imbalance of under 0.2 electron followed the gradient poorly. In a few test crystals an s electron was worth about +3.6 mm/s of shift, and a p electron −0.4."]}, "run_times": {"this_property": ["r²SCAN single point with electric field gradients, 2 runs (22 atoms): 51 s (192 k-points) and 86 s (384 k-points) on 16 vCPUs (Intel Xeon).", "r²SCAN single point (22 atoms, 192 k-points): 84 s on 16 vCPUs (Intel Xeon).", "Together these used 59 vCPU-minutes."]}}